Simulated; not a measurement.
{"formula": "TlNpTaO6", "space_group": "Imma", "property": "relaxed structure and formation energy", "method": {"name": "r²SCAN+U (U = 1 eV on Np)", "program": "dft", "known_error": "On 18 oxides and halides of Np and Pu in our tests, each left out of the fit of its elements' energies, it missed measured formation enthalpies by 0.04 eV per atom on average, but, partly against estimated enthalpies, it put some halides 0.05 to 0.27 too low."}, "notes": ["A learned potential took the relaxation's first steps, and DFT finished it. No distortion of lower symmetry was looked for, except any that an order of spins or orbitals brings, so the crystal may be unstable against one.", "The values with spin–orbit coupling rest on a further run, with no atom moved and the spins started along c. All the others leave it out.", "The hull is built from a list of measured and predicted phases of these elements, in the same method. Most of those were relaxed by a learned potential and then loosely by DFT, which in a few left the potential's cell as it was.", "The energies of the metals with a U, and of O₂, F₂ and Cl₂, each have a shift that is fitted to measured formation enthalpies.", "A label such as O1 counts that element's sites, in the structure's order.", "The formation energy is relative to hcp Tl, Np's fitted energy, bcc Ta and O₂'s fitted energy.", "Our list of phases has no other structure of this formula, so none was compared.", "The moments on neptunium are the spins alone, without the orbital moment, which opposes the spin and is usually as large or larger. The real moments on neptunium, and their order, may be quite different, or they may vanish.", "Neptunium has no stable isotope, so this crystal is radioactive.", "Its gap is called direct or indirect in the zone of the magnetic cell, which is twice as large as the crystal's primitive cell and folds its bands.", "The formation energy isn't corrected for spin–orbit coupling.", "In our tests on NpO₂ and PuO₂, the gap in r²SCAN+U was 0.9 to 1.4 eV too narrow (against the measured gaps in McCleskey et al., J. Appl. Phys. 113, 013515, 2013).", "With spin–orbit coupling a gap in r²SCAN+U is usually too narrow, so it needn't be nearer the real one than the gap without.", "r²SCAN+U can choose the wrong magnetic order, or give one to a crystal that really has none."], "caution": "Some of these results are doubtful; see the notes after them.", "values": {"formation_energy_eV_per_atom": -2.675, "energy_above_hull_meV_per_atom": 58, "band_gap_eV": 2.3, "gap_is_direct": false, "least_direct_gap_eV": 2.4, "density_g_per_cm3": 7.72, "volume_Å3_per_atom": 17.18, "magnetic_order": "antiferromagnetic", "kind_of_order_is_decided_in_this_method": true, "net_moment_μB_per_formula_unit": 0.0, "band_gap_with_spin_orbit_eV": 1.94, "dimensions_of_bonding": 3, "is_polar": false, "nearest_neighbours_Å": {"Ta–O": 1.96, "Np–O": 2.05, "Tl–O": 2.71}, "neighbours": {"Tl": "1 O at 2.71 Å [4 more O at 3.32 Å]", "Np": "6 O (4 at 2.05 and 2 at 2.09 Å) [NpO₆ octahedron]", "Ta": "6 O (2 at 1.96 and 4 at 1.99 Å) [TaO₆ octahedron]", "O1": "2 Ta at 1.96 Å (143° apart) and 1 Tl at 2.71 Å", "O2": "2 Np at 2.09 Å (138° apart)", "O3": "1 Ta at 1.99 Å and 1 Np at 2.05 Å"}, "shortest_distances_of_other_pairs_Å": {"Ta–Ta": 3.71, "Np–Ta": 3.79, "Tl–Ta": 3.82, "Np–Np": 3.9}, "lowest_mixture_of_other_formulas": [{"formula": "Tl2Np2O7", "space_group": "Imma", "share_of_atoms": 0.458, "formation_energy_eV_per_atom": -2.406, "structure_is_by_analogy": true}, {"formula": "NpTa3O10", "space_group": "Fddd", "share_of_atoms": 0.389, "formation_energy_eV_per_atom": -3.246, "structure_is_by_analogy": true}, {"formula": "Tl3Ta3O10", "space_group": "I4_1/amd", "share_of_atoms": 0.111, "formation_energy_eV_per_atom": -2.465, "structure_is_by_analogy": true}, {"formula": "TlTaO4", "space_group": "P2/c", "share_of_atoms": 0.042, "formation_energy_eV_per_atom": -2.254, "structure_is_by_analogy": true}], "energy_above_that_mixture_meV_per_atom": 58}, "structure": {"cell": {"a": 7.426, "b": 7.793, "c": 10.687}, "sites": [["Tl", "4e", 0, 0.25, 0.5625], ["Np", "4a", 0, 0, 0], ["Ta", "4c", 0.25, 0.25, 0.25], ["O", "4e", 0, 0.25, 0.3085], ["O", "4e", 0, 0.25, 0.9302], ["O", "16j", 0.1969, 0.0697, 0.1239]], "relaxed_in": "r²SCAN+U (U = 1 eV on Np)", "before_relaxation": {"source": "a calculated one from the Alexandria database", "space_group": "Imma", "cell": {"a": 7.496, "b": 7.854, "c": 10.79}, "sites": [["Tl", "4e", 0, 0.25, 0.5675], ["Np", "4a", 0, 0, 0], ["Ta", "4c", 0.25, 0.25, 0.25], ["O", "4e", 0, 0.25, 0.3089], ["O", "4e", 0, 0.25, 0.9309], ["O", "16j", 0.1952, 0.0692, 0.1245]]}}, "notes_on_the_results": {"notes": ["Through its 6 O, Np shares corners with 2 Np (Np–O–Np 138°) and 4 Ta. Through its 6 O, Ta shares corners with 4 Np and 2 Ta (Ta–O–Ta 143°). That count leaves out Tl.", "Occupations of the f shells' natural orbitals, out of 1 for each spin, with U = 1 eV on Np: Np, majority 1.00, 0.37, 0.36, 0.33, 0.14 × 2, 0.13 and minority 0.27, 0.26, 0.22, 0.13 × 2, 0.12, 0.00. These 5f orbitals are found without spin–orbit coupling, which would mix them, so the real states are combinations of them.", "The electrons with a U may settle in several states, and this is the lowest that a search found in this cell.", "Its band edges weren't searched for again with spin–orbit coupling, so its gap with that may be too wide."]}, "run_times": {"relaxation_and_ground_state": ["The learned potential PET-OMat, first guess at the structure, which DFT may not use (18 atoms): 13 s on 4 vCPUs (AMD EPYC).", "r²SCAN+U single point, 10 runs: from 31 s (18 atoms, 3×3×3 k-mesh, light settings) to 89 s (36 atoms, 16 k-points, spin-polarised, light settings) on 4 vCPUs (Intel Xeon), summing to 8.8 min.", "r²SCAN+U single point, 5 runs (spin-polarised): from 16 s (36 atoms, 16 k-points, light settings) to 34 s (18 atoms, 3×3×3 k-mesh) on 16 vCPUs, summing to 2.0 min.", "r²SCAN+U search for the lowest filling of the orbitals, 2 runs (spin-polarised, light settings): 45 s (36 atoms, 4 k-points) and 3.7 min (18 atoms, 2×2×2 k-mesh) on 4 vCPUs (Intel Xeon).", "r²SCAN+U relaxation, 4 runs (spin-polarised): from 32 s (18 atoms, 128 k-points, 2 steps) to 4.2 min (36 atoms, 64 k-points, 3 steps) on 16 vCPUs (Intel Xeon), summing to 7.9 min.", "r²SCAN+U single point with band energies, 4 runs (36 atoms, spin-polarised): from 49 s (18 k-points, bands at 12 k-points) to 2.0 min (64 k-points, bands at 42 k-points) on 16 vCPUs (Intel Xeon), summing to 5.9 min.", "r²SCAN+U+SOC single point with band energies (36 atoms, 18 k-points, bands at 12 k-points): 8.6 min on 16 vCPUs (Intel Xeon).", "Together these used 7.4 vCPU-hours."]}}